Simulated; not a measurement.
{"material": "amorphous Al₅₀Y₃₈Zr₁₂ oxide", "nominal_atomic_percent": {"Al": 19.53, "O": 60.94, "Y": 14.84, "Zr": 4.69}, "how_its_cells_were_made": "The learned potential PET-MAD-S 1.6 cooled 6 melts of about 99 atoms (starting temperature 3500 to 4100 K) at 77 to 90 K/ps, with its pressure corrected to DFT's, to 45% of their starting temperature, and then to 300 K in a few ps. VASP, in r²SCAN+rVV10 without spin, then relaxed each glass's atoms and volume at 0 K. Springs kept the hot anions from pairing. So fast a quench leaves more disorder than a real glass has, and the composition may really crystallise or unmix.", "cell": "Number 6 of 6. One cell's values scatter about the glass's.", "atoms_in_the_cell": {"Al": 20, "O": 61, "Y": 14, "Zr": 5}, "structure": {"method": "A learned potential's quench, last relaxed in r²SCAN+rVV10 by our DFT code.", "cubic_cell_side_angstrom": 10.853, "positions_angstrom": {"Al": [[6.27, 3.92, 0.33], [0.12, 10.37, 5.99], [4.65, 10.05, 7.13], [2.49, 7.3, 2.37], [9.93, 1.77, 7.48], [7.68, 9.44, 1.08], [4.0, 2.0, 7.7], [8.39, 9.85, 5.9], [7.88, 1.56, 1.83], [2.76, 10.2, 2.15], [3.68, 1.15, 4.53], [1.93, 8.72, 7.56], [9.45, 3.46, 3.97], [8.57, 5.91, 0.02], [6.31, 1.51, 6.01], [1.39, 2.3, 5.65], [3.57, 4.31, 6.06], [3.28, 8.88, 4.77], [0.28, 9.24, 1.04], [9.37, 7.64, 6.73]], "O": [[3.67, 2.48, 1.23], [2.13, 5.94, 3.35], [6.34, 5.77, 7.8], [5.32, 0.86, 7.4], [7.31, 9.53, 10.23], [4.46, 3.63, 7.42], [7.91, 4.26, 10.62], [8.54, 4.76, 4.65], [9.41, 9.22, 0.98], [10.5, 6.47, 3.83], [3.71, 6.0, 6.68], [10.43, 6.26, 6.94], [7.13, 3.02, 6.17], [7.89, 8.83, 4.43], [9.56, 3.42, 8.1], [4.61, 7.25, 9.42], [8.02, 6.79, 5.99], [5.35, 1.82, 4.52], [1.83, 4.14, 5.8], [7.0, 0.03, 1.95], [1.11, 0.36, 4.84], [0.99, 2.38, 10.41], [2.48, 8.82, 3.21], [0.61, 9.86, 7.61], [1.96, 4.67, 1.12], [9.51, 1.44, 1.27], [10.57, 2.57, 4.92], [3.48, 10.02, 0.56], [2.42, 4.85, 9.1], [10.56, 3.75, 2.61], [2.38, 2.28, 3.78], [0.82, 1.76, 7.29], [6.99, 10.84, 5.58], [9.79, 0.92, 9.08], [3.88, 7.14, 1.35], [6.8, 6.52, 0.13], [8.44, 8.93, 7.55], [8.95, 6.26, 1.8], [8.11, 2.48, 3.3], [4.05, 0.22, 2.92], [3.4, 1.69, 9.31], [4.75, 8.08, 4.24], [10.34, 5.11, 10.83], [4.85, 4.13, 10.14], [3.24, 9.74, 8.21], [6.6, 6.16, 3.7], [1.62, 7.45, 8.7], [5.63, 4.52, 1.92], [1.14, 7.63, 1.24], [4.01, 10.34, 5.43], [6.64, 2.23, 0.73], [0.74, 9.61, 10.24], [4.5, 4.55, 4.61], [9.45, 0.43, 6.35], [3.12, 1.86, 6.15], [8.99, 6.94, 9.4], [6.76, 8.38, 2.13], [1.07, 10.56, 1.91], [5.63, 8.62, 7.09], [10.08, 8.85, 5.61], [2.16, 8.2, 5.9]], "Y": [[9.47, 9.63, 9.42], [4.9, 0.87, 0.73], [5.65, 6.83, 5.77], [0.36, 5.72, 8.92], [3.31, 4.03, 2.79], [6.76, 7.77, 8.94], [1.2, 6.2, 5.37], [6.06, 9.9, 3.8], [2.94, 8.22, 10.3], [6.5, 3.84, 4.02], [0.4, 1.5, 2.94], [1.42, 0.59, 9.12], [8.19, 4.71, 6.98], [9.68, 2.81, 10.41]], "Zr": [[0.15, 5.56, 1.94], [8.51, 6.92, 3.83], [4.43, 5.43, 8.6], [2.69, 3.41, 10.52], [5.79, 6.66, 1.81]]}}, "density": {"method": "The volume that VASP's r²SCAN+rVV10 gave after the learned potential's quench.", "known_error": "It was 4% from the measured density (root mean square) in 45 oxide glasses and dense films.", "g_per_cm3": 4.18}, "thermal_conductivity": {"method": "Calculated by the harmonic theory of Allen and Feldman, in r²SCAN+rVV10 without spin, by our plane-wave PAW DFT code. That relaxed the cell's atoms again at its volume, to 0.003 eV/Å, and found its force constants by perturbation theory, at 500 eV and Γ. They were interpolated to 4×4×4 wavevectors, with the long-ranged forces of the Born charges. A mode's diffusivity sums its couplings to the others by the heat flux, and we gave that sum's delta function a Gaussian's standard deviation of 1.2 meV, which is four spacings of the lower half of the modes. The modes have Bose–Einstein statistics, and the structure is frozen at every temperature. Anharmonicity, the long free paths of sound waves, any electrons' heat and a film's interfaces are left out.", "known_error": "It usually reads low, and it failed its check on films. For about 55 bulk oxide glasses at room temperature, it gave a median 0.8 of the measured value, and 0.65 to 1.1 for eight in ten. About a quarter of those were measured as diffusivities, which we multiplied by our own heat capacities. For 19 oxide and nitride films the median was 0.8 too, but that range was 0.5 to 1.6, and it predicted the changes between one laboratory's films no better than assuming none. In–Zn and In–Ga–Zn oxides read 0.45 to 0.75, and no oxide of Hf or Zr could be checked. Other temperatures are nearly unchecked, and the cold values can be much lower still, as Si₃N₄'s was at 100 K.", "cautions": ["Some of these results are doubtful; see the notes after them."], "at_300_k_w_per_m_k": 0.982, "along_x_y_and_z_at_300_k_w_per_m_k": [1.02, 1.02, 0.908], "by_temperature_w_per_m_k": {"100 K": 0.469, "150 K": 0.668, "200 K": 0.809, "250 K": 0.91, "300 K": 0.982, "400 K": 1.07, "500 K": 1.13, "600 K": 1.16}, "notes_on_the_results": {"cautions": ["In this cell, some interpolated modes away from Γ are imaginary, and are left out."]}}, "dielectric_response": {"method": "Perturbation theory in r²SCAN+rVV10 by our DFT code, on a shifted 2×2×2 mesh, with the ions' part from the harmonic modes at Γ. One soft mode can dominate that part in a cell.", "known_error": "These weren't themselves checked against measurements. In 356 oxide cells both constants were a median 2% above those of a method in VASP, whose static constant erred by about 25% against measured oxides. That one was 1.6 to 1.8 times too high for five of nine films with much La or Zr, and only 0.4 to 0.6 of the four highest measured constants, those of Nb₂O₅, SrTa₂O₆, LaLuO₃ and a bismuth borate.", "electronic_dielectric_constant": 3.4, "static_dielectric_constant": 13.7, "mean_born_charges_e": {"Al": 2.73, "O": -2.13, "Y": 3.69, "Zr": 4.72}}, "run_times": ["r²SCAN+rVV10 relaxation, perturbation theory with a field and Allen–Feldman sums in our DFT code (100 atoms): 467 s on 16 vCPUs (AMD EPYC)."]}